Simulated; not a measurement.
{"material": "amorphous Ge₄₅Te₃₉Se₁₆", "nominal_atomic_percent": {"Ge": 45.0, "Se": 16.0, "Te": 39.0}, "how_its_cells_were_made": "A learned potential (a NEP) cooled 6 melts of about 100 atoms (starting temperature 1200 K) at 0.7 to 2.1 K/ps, under 0.3 GPa, and another, PET-MAD, annealed them. VASP, in r²SCAN+rVV10 without spin, then relaxed each glass's atoms and volume at 0 K. The melts were cooled under a load, which was chosen to bring six trial glasses near their measured densities. So fast a quench leaves more disorder than a real glass has, and the composition may really crystallise or unmix.", "remarks": ["Some of these results are doubtful; see the notes after them."], "cell": "Number 2 of 5. One cell's values scatter about the glass's.", "atoms_in_the_cell": {"Ge": 45, "Se": 16, "Te": 39}, "structure": {"method": "A learned potential's quench, last relaxed in r²SCAN+rVV10 by our DFT code.", "cubic_cell_side_angstrom": 14.284, "positions_angstrom": {"Ge": [[2.84, 10.87, 5.43], [7.46, 11.43, 0.83], [8.08, 3.26, 7.19], [13.34, 4.5, 8.08], [12.55, 6.6, 13.71], [1.43, 0.3, 10.11], [5.67, 9.53, 11.81], [4.94, 14.15, 4.79], [5.16, 3.12, 4.57], [5.97, 9.75, 2.04], [14.2, 13.19, 11.99], [0.23, 1.23, 1.62], [7.39, 7.8, 11.15], [10.85, 11.62, 6.91], [10.53, 13.43, 9.7], [6.77, 13.1, 11.47], [14.06, 9.36, 12.08], [3.36, 12.86, 2.33], [4.47, 1.63, 11.88], [12.38, 12.3, 0.96], [11.04, 10.12, 0.22], [2.76, 2.94, 13.32], [12.55, 13.9, 4.64], [2.11, 6.55, 11.92], [0.44, 7.24, 6.26], [10.26, 1.87, 2.17], [11.29, 3.21, 8.71], [1.83, 14.2, 7.29], [3.63, 6.15, 5.23], [7.16, 6.25, 3.25], [13.1, 3.1, 12.82], [2.25, 13.83, 4.51], [0.1, 8.81, 2.82], [8.24, 2.84, 11.05], [3.92, 8.42, 8.83], [7.95, 7.13, 0.8], [0.58, 5.82, 9.8], [8.35, 2.97, 3.29], [13.66, 11.28, 7.72], [4.08, 1.66, 1.22], [11.47, 7.44, 8.43], [2.72, 4.38, 6.77], [7.92, 8.15, 6.57], [7.73, 10.11, 8.21], [9.97, 0.65, 13.26]], "Se": [[2.82, 5.6, 8.8], [5.73, 11.5, 13.23], [8.66, 12.31, 7.91], [4.26, 2.59, 6.87], [12.38, 6.03, 6.45], [5.59, 7.83, 0.64], [8.69, 9.45, 14.17], [3.75, 14.03, 10.55], [12.56, 14.21, 13.6], [5.51, 13.96, 2.33], [11.69, 8.62, 12.61], [9.58, 14.06, 1.31], [12.48, 5.25, 11.74], [14.26, 9.42, 5.26], [5.94, 5.4, 5.48], [7.19, 1.66, 5.02]], "Te": [[2.52, 13.98, 0.09], [9.43, 12.56, 12.06], [10.57, 8.99, 6.31], [3.06, 9.04, 11.69], [0.08, 12.67, 3.25], [9.38, 4.87, 9.27], [10.32, 12.64, 4.48], [4.3, 8.58, 5.98], [10.53, 3.48, 0.09], [11.14, 6.0, 1.64], [0.5, 3.04, 6.52], [14.15, 8.3, 8.87], [0.34, 11.27, 13.92], [8.29, 5.95, 12.69], [1.2, 2.81, 11.08], [0.22, 6.05, 3.32], [12.49, 2.1, 3.64], [5.45, 10.76, 9.4], [7.79, 8.96, 3.89], [13.35, 14.04, 7.16], [9.26, 9.31, 10.19], [2.96, 6.07, 2.71], [3.38, 10.22, 2.33], [11.63, 8.87, 2.52], [5.67, 3.3, 10.14], [10.3, 1.81, 6.79], [6.63, 3.74, 1.57], [7.23, 1.27, 8.98], [2.22, 2.0, 3.36], [5.56, 11.81, 5.68], [0.76, 7.47, 14.03], [11.8, 1.59, 10.68], [6.13, 6.79, 9.14], [0.32, 3.87, 0.71], [6.61, 0.86, 13.21], [2.08, 11.61, 8.07], [12.66, 11.66, 10.31], [9.37, 5.14, 4.38], [4.15, 5.19, 12.76]]}}, "density": {"method": "The volume that VASP's r²SCAN+rVV10 gave after the learned potential's quench.", "known_error": "It was about 4% under the measured density in 32 chalcogenide glasses and films.", "g_per_cm3": 5.42}, "thermal_conductivity": {"method": "Calculated by the harmonic theory of Allen and Feldman, in r²SCAN+rVV10 without spin, by our plane-wave PAW DFT code. That relaxed the cell's atoms again at its volume, to 0.003 eV/Å, and found its force constants by perturbation theory, at 300 eV and Γ. They were interpolated to 4×4×4 wavevectors. The long-ranged forces of the Born charges are left out in this cell, where the filled and empty levels at that k-point, which may be a defect's, lie within 0.5 eV, and the levels there are smeared by 0.05 eV. A mode's diffusivity sums its couplings to the others by the heat flux, and we gave that sum's delta function a Gaussian's standard deviation of 0.33 meV, which is four spacings of the lower half of the modes. The modes have Bose–Einstein statistics, and the structure is frozen at every temperature. Anharmonicity, the long free paths of sound waves, any electrons' heat and a film's interfaces are left out.", "known_error": "It usually reads low, and it failed its check on changes. For about 35 chalcogenide glasses and films at room temperature, it gave a median of about 0.75 of the measured value, and 0.6 to 1.15 for eight in ten. Most bulk selenides read about 0.7, as did Ge₂Sb₂Te₅, the best-measured film, while one laboratory's films and two Te-rich glasses mostly read high. It followed the changes among bulk Ge–Ga–Se glasses, but among like tellurides it did worse than assuming none. Other temperatures are unchecked, and many such glasses soften or crystallise below 600 K.", "at_300_k_w_per_m_k": 0.176, "along_x_y_and_z_at_300_k_w_per_m_k": [0.18, 0.18, 0.167], "by_temperature_w_per_m_k": {"100 K": 0.162, "150 K": 0.17, "200 K": 0.173, "250 K": 0.175, "300 K": 0.176, "400 K": 0.177, "500 K": 0.177, "600 K": 0.177}}, "notes_on_the_results": {"remarks": ["2 of the 6 melts showed Bragg peaks at first, and ended amorphous only when cooled again, faster.", "1 of the 6 melts ended with crystallites or stacked layers, and is left out."]}, "run_times": ["r²SCAN+rVV10 relaxation, perturbation theory and Allen–Feldman sums in our DFT code (100 atoms): 905 s on 16 vCPUs (AMD EPYC)."]}